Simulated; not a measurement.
{"formula": "Ba4Nb2O9", "space_group": "P6_3/m", "property": "point defect", "of": {"defect": "Fe on Nb's site"}, "method": {"name": "r²SCAN supercell at one k-point, searched from several starting structures in PBEsol, corrected for its size, and set against HSE06's band edges", "program": "VASP 6.6.1, with our DFT code for the band edges and the permittivity, and pydefect 0.10.1 for the correction", "known_error": "Twenty-nine levels of Ti to Cu, nearly all in tetrahedral semiconductors, were 0.2 eV from measured ones on average, but both in gaps of over 3.5 eV were 0.8 too high; formation energies were 0.5 eV off for Schottky and Frenkel pairs, nearly all in halides, and a like calculation of neutral oxygen vacancies was 0.8 eV off."}, "notes": ["Charges from +1 to −3 were calculated, in a supercell of 90 atoms whose images lie 10.5 Å apart. There, at one mean-value k-point, away from Γ, VASP relaxed 21 defect structures with PBEsol, and then, with r²SCAN, the best at each charge that the defect held. A relaxation stops, often at its first step in the second functional, once it is predicted to gain under 4 meV more in the first or 8 meV in the second, and that gain is counted. One that runs out of steps may have up to 50 meV left. The size correction (after Kumagai and Oba) uses a static permittivity of 13 to 21 by axis.", "Only the nearest neighbours are listed, so longer bonds may be left out.", "The remaining notes are on the crystal's structure and ground state.", "In a wide-gap oxide of Ti, V, Nb, Ta, Mo or W, the gap in r²SCAN is typically 0 to 15% below the measured edge of absorption, by our tests."], "caution": "Some of these results are doubtful; see the notes after them.", "values": {"stable_charges": null, "transition_levels": null}, "structure": {"cell": {"a": 6.089, "c": 16.547}, "sites": [["Ba", "2a", 0, 0, 0.25], ["Ba", "2b", 0, 0, 0], ["Ba", "4f", "1/3", "2/3", 0.1351], ["Nb", "4f", "1/3", "2/3", 0.6591], ["O", "6h", 0.4733, 0.0431, 0.25], ["O", "12i", 0.1101, 0.3553, 0.6088]], "relaxed_in": "r²SCAN", "starting_structure": "a calculated one from the Materials Project"}, "ground_state": {"method": "r²SCAN", "program": "our DFT code", "energy_above_hull_meV_per_atom": 0, "magnetic_order": "none"}, "notes_on_the_results": {"notes": ["The band edges are HSE06's, by our DFT code, 5.2 eV apart. Aligned by the mean electrostatic potential, HSE06's valence-band top lies 0.73 eV below r²SCAN's, and its conduction-band bottom 0.36 eV above r²SCAN's, whose gap is 4.07 eV with the supercell's settings. Unless it is said below, a deep level stays put while those edges move, so its depth changes by that edge's shift.", "The defect's levels aren't settled, since at a charge of 0 and −3 a run didn't finish or didn't settle.", "The study goes on without counting those runs of the defect, so none of the numbers below is settled. That leaves no calculated state at a charge of −3, though one there may be stable. It may lie far lower, so any formation energy below may be far too high, and any charge beyond those that were calculated is a guess. As the Fermi level rises through the gap, the defect's charge goes from +1 to 0, then −1, then −2. (+1/0) lies 0.76 eV above the valence-band top and 4.40 eV below the conduction-band bottom. (0/−1) lies 2.60 eV above the valence-band top and 2.56 eV below the conduction-band bottom. (−1/−2) lies 3.07 eV above the valence-band top and 2.09 eV below the conduction-band bottom.", "At a charge of −2, with five unpaired electrons and 84% of the atoms' spin on one Fe, it has 4 O at 1.89 to 2.20 Å, where Nb had 6 O at 1.89 to 2.17 Å (of which 2 O are now 2.41 Å away). At a charge of −1, with four unpaired electrons and 85% of the atoms' spin on one Fe, it has 4 O at 1.78 to 1.91 Å, where Nb had 6 O at 1.89 to 2.17 Å (of which 2 O are now 2.41 Å away). At a charge of 0, with three unpaired electrons and 86% of the atoms' spin on one Fe, it has 6 O at 1.77 to 2.04 Å, where Nb had 6 O at 1.89 to 2.17 Å. At a charge of +1, with four unpaired electrons and 64% of the atoms' spin on one Fe, it has 6 O at 1.77 to 2.00 Å, where Nb had 6 O at 1.89 to 2.17 Å.", "Formation energy, not settled: −0.05 eV with the Fermi level in mid-gap (−0.81 eV at the valence-band top and −4.69 eV at the conduction-band bottom), under the conditions of growth that favour the defect most, with chemical potentials, counted from the elements at 0 K, of −3.34 eV for Fe and −9.30 eV for Nb, in equilibrium with O₂ gas at 1000 K and 1 bar and solid Ba₂FeO₄ from the Materials Project. Where the energy is below zero, the defect would form until it had moved the Fermi level.", "At a charge of −1 the defect can capture a hole from the valence-band top, which frees 2.60 eV. Its luminescence isn't settled, since its levels aren't, so these numbers are only for information. The atoms then move, by 4.6 amu^½ Å in mass-weighted distance, and give 1.29 eV to phonons, so the emission peaks at 1.31 eV. Of that relaxation, 0.30 eV is the correction for the cell's size, mostly for the ions' polarisation beyond it. The motion and its forces are only those within the cell. By the forces that set off that motion, the phonons' mean energy is 48 meV, and so the Huang–Rhys factor is 27. That makes the band 0.59 eV wide at half its height in the cold, and 0.69 eV at 300 K. The two states' parabolas cross 0.33 eV up, which is the classical barrier to capture without light. Any error in HSE06's gap passes into these energies.", "At a charge of 0, −1, −2 and −3 at least one starting structure didn't settle, or rearranged the whole cell, and is left out. Where Fe has a partly filled d or f shell, its levels are less sure, since r²SCAN misplaces such a shell."]}, "run_times": {"this_property": ["Our DFT code, r²SCAN single point (30 atoms, 32 k-points): 15 s on 4 vCPUs (AMD EPYC).", "Our DFT code, HSE06 single point with band energies (30 atoms, 18 k-points, bands at 1 k-point): 1.8 min on 16 vCPUs (AMD EPYC).", "Our DFT code, r²SCAN single point with band energies (30 atoms, 50 k-points, bands at 4 k-points): 17 s on 4 vCPUs (AMD EPYC).", "Our DFT code, r²SCAN DFPT Γ-point phonons, permittivity and Born charges with their ground state (30 atoms, 32 k-points, further k-points of its own for the field's response): 1.8 min on 16 vCPUs (AMD EPYC).", "pydefect, finite-size charge corrections, 16 runs: 2 to 4 s each on 4 vCPUs, summing to 44 s.", "Its runs, timed or not, include those on the perfect crystal, and any on an element, but not those behind its hull of competing phases."]}}